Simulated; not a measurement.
{"formula": "Ag3Sn2Ge3P6", "space_group": "I-43m", "property": "quasiparticle band gap", "method": {"name": "G₀W₀ from r²SCAN, without phonons or spin–orbit coupling, but for the values that name the coupling", "program": "dft", "known_error": "In our tests on 16 semiconductors with heavy atoms, none an oxide, G₀W₀ from r²SCAN missed the measured band gap by 0.2 eV on average without spin–orbit coupling, and by 0.13 with it."}, "notes": ["For the gap with spin–orbit coupling, each band edge is moved as the coupling moves it in r²SCAN.", "The DFT code gives the quasiparticle levels, and our own scripts extrapolate them in plane waves and k-points and interpolate them onto a denser mesh of k-points.", "Coordinates of k are in the reciprocal axes of the conventional cell."], "caution": "The crystal's structure or ground state is in some doubt; see the notes after the results.", "values": {"band_gap_eV": 0.57, "gap_type": "indirect, but nearly direct", "valence_top_at": "near k = (0.72, 0.22, 0.17)", "conduction_bottom_at": "near k = (0.71, 0, 0)", "least_direct_gap_eV": 0.6, "least_direct_gap_at": "near k = (0.71, 0, 0)", "numerical_error_eV": 0.16, "quasiparticle_weight_at_valence_top": 0.76, "quasiparticle_weight_at_conduction_bottom": 0.77, "gap_between_the_same_states_in_r²SCAN_eV": 0.33, "gap_between_the_same_states_with_bare_exchange_eV": 3.4, "band_gap_with_spin_orbit_eV": 0.56, "least_direct_gap_with_spin_orbit_eV": 0.59}, "structure": {"cell": {"a": 10.541}, "sites": [["Ag", "12e", 0.1941, 0, 0], ["Sn", "8c", 0.2064, 0.2064, 0.2064], ["Ge", "12d", 0.25, 0.5, 0], ["P", "24g", 0.1253, 0.1253, 0.6341]], "relaxed_in": "r²SCAN", "starting_structure": "a measured one from the Crystallography Open Database"}, "ground_state": {"method": "r²SCAN", "program": "dft", "energy_above_hull_meV_per_atom": 0, "band_gap_eV": 0.33, "band_gap_with_spin_orbit_eV": 0.32, "magnetic_order": "none"}, "notes_on_the_results": {"notes": ["At their nearest, the two edges' k-points lie 0.17 Å⁻¹ apart.", "On 16 k-points, with the screening and the empty bands cut off at 100 eV, G₀W₀'s gap is an unconverged 0.48 eV. Extrapolating the mesh, from 8 and 16 points, changes that by +0.01 eV. Extrapolating the basis, by runs with harder PAW files and cutoffs of up to 260 eV on a coarser mesh, and by a remainder that is fitted to higher cutoffs in small cells, changes it by +0.08 eV. An edge lies between the mesh's points, where the correction is interpolated. The numerical error is about ±0.16 eV, mostly from carrying the basis's effect from the coarser mesh to the edge states.", "Spin–orbit coupling changes r²SCAN's gap by under 0.02 eV.", "With the coupling, r²SCAN's least direct gap is 0.34 eV. Its bands are taken not to be inverted, since the states on the gap's two sides don't exchange their weights on the elements.", "The remaining notes are on the crystal's structure and ground state.", "The ground state's band edges weren't searched for again with spin–orbit coupling, so its gap with that may be too wide."]}, "run_times": {"this_property": ["G₀W₀@r²SCAN quasiparticle energies with their ground state, 3 runs (28 atoms): from 24 s (2×2×2 k-mesh, 1,487 bands, 100 eV screening cutoff) to 78 s (16 k-points, 1,487 bands, 100 eV screening cutoff) on 16 vCPUs (AMD EPYC), summing to 2.5 min.", "G₀W₀@r²SCAN quasiparticle energies with their ground state, 2 runs (28 atoms, 1 k-point): 18 s (1,487 bands, 100 eV screening cutoff) and 59 s (1,604 bands, 105 eV screening cutoff) on 4 vCPUs (AMD EPYC).", "G₀W₀@r²SCAN quasiparticle energies with their ground state (28 atoms, 1 k-point, 5,749 bands, 260 eV screening cutoff): 79 s on 60 vCPUs (Intel Xeon).", "r²SCAN single point with band energies, 3 runs (28 atoms): from 22 s (3×3×3 k-mesh, bands at 7 k-points) to 32 s (4×4×4 k-mesh, bands at 1 k-point) on 4 vCPUs (Intel Xeon), summing to 83 s.", "r²SCAN+SOC single point with band energies (28 atoms, 3×3×3 k-mesh, with a search for the band edges over many further k-points): 4 s on one H100 GPU.", "r²SCAN+SOC single point with band energies (28 atoms, 3×3×3 k-mesh, bands at 7 k-points): 50 s on 16 vCPUs (Intel Xeon).", "Together these used 2.4 vCPU-hours and 4 s of an H100."]}}